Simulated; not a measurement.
{"material": "amorphous Mo₅₄Fe₄₀P₆", "nominal_atomic_percent": {"Fe": 40.0, "Mo": 54.0, "P": 6.0}, "how_its_cells_were_made": "The learned potential PET-OMat-S 1.0 cooled 6 melts of about 100 atoms (starting temperature 1900 to 2300 K) at 21 to 25 K/ps, with its pressure corrected to DFT's, to 45% of their starting temperature, and then to 300 K in a few ps. VASP, in r²SCAN at one k-point, with collinear spin from a ferromagnetic start, then relaxed each glass's atoms and volume at 0 K. So fast a quench leaves more disorder than a real glass has, and the composition may really crystallise or unmix.", "cell": "Number 6 of 6. One cell's values scatter about the glass's.", "atoms_in_the_cell": {"Fe": 40, "Mo": 54, "P": 6}, "structure": {"method": "A learned potential's quench, relaxed in r²SCAN by VASP.", "cubic_cell_side_angstrom": 11.182, "positions_angstrom": {"Fe": [[2.43, 10.73, 2.97], [6.6, 9.95, 8.47], [8.84, 7.77, 0.03], [7.12, 8.45, 6.47], [8.39, 9.98, 10.04], [2.41, 10.39, 5.52], [10.3, 4.93, 6.07], [5.93, 5.81, 8.92], [6.76, 7.14, 1.65], [7.02, 11.03, 6.1], [8.84, 9.81, 7.59], [0.73, 4.51, 10.01], [4.38, 7.69, 1.52], [0.61, 10.48, 8.3], [8.72, 0.84, 0.28], [9.28, 7.43, 6.65], [3.81, 9.98, 0.34], [5.15, 7.92, 8.21], [2.8, 0.06, 7.76], [10.99, 1.46, 0.51], [7.7, 4.02, 8.92], [1.47, 5.76, 4.81], [9.26, 0.64, 3.17], [2.88, 6.75, 3.15], [3.18, 4.25, 9.75], [7.7, 1.19, 8.83], [5.91, 8.62, 4.35], [6.36, 4.29, 5.06], [1.54, 6.61, 9.25], [8.64, 4.4, 4.39], [9.88, 3.06, 7.62], [0.3, 0.07, 4.63], [1.2, 3.38, 5.34], [5.24, 2.24, 5.85], [4.27, 9.88, 9.17], [2.44, 8.59, 7.79], [10.47, 8.24, 2.05], [7.49, 2.63, 6.82], [10.97, 4.43, 3.61], [7.21, 2.9, 11.15]], "Mo": [[10.55, 8.31, 8.98], [9.45, 0.61, 6.33], [5.48, 5.53, 0.12], [0.02, 4.26, 1.13], [2.01, 2.74, 0.45], [10.24, 6.91, 4.43], [6.14, 8.55, 10.79], [3.25, 2.77, 7.46], [3.62, 4.51, 5.41], [7.44, 6.57, 4.37], [0.79, 1.32, 6.77], [3.29, 7.56, 5.57], [9.28, 5.82, 2.09], [7.95, 5.33, 6.89], [5.47, 2.92, 9.34], [6.68, 1.31, 1.96], [10.1, 0.72, 9.13], [4.88, 2.93, 3.45], [3.54, 1.13, 10.03], [10.66, 9.88, 11.12], [2.69, 5.62, 0.77], [0.81, 1.91, 2.88], [0.13, 6.92, 0.05], [9.11, 9.43, 4.59], [10.0, 5.72, 8.83], [4.68, 9.63, 6.49], [9.13, 2.87, 1.98], [5.56, 6.51, 6.16], [3.7, 7.37, 10.21], [10.07, 2.46, 4.87], [7.01, 4.34, 2.36], [1.04, 8.56, 4.06], [2.49, 3.97, 2.87], [11.16, 9.33, 6.3], [8.32, 5.28, 11.01], [4.7, 3.26, 0.8], [1.16, 4.39, 7.61], [7.79, 7.56, 8.86], [8.06, 9.94, 1.48], [3.78, 1.16, 1.81], [1.18, 2.08, 9.17], [5.0, 5.71, 3.15], [1.88, 8.5, 1.37], [5.23, 0.79, 7.81], [9.65, 3.06, 10.25], [1.81, 9.34, 10.07], [6.0, 0.3, 10.8], [5.49, 9.89, 2.06], [2.86, 1.65, 4.74], [0.68, 6.94, 6.85], [4.91, 0.12, 4.39], [3.39, 5.88, 7.71], [11.14, 10.55, 2.34], [7.36, 2.01, 4.33]], "P": [[0.74, 6.33, 2.49], [3.65, 8.96, 3.6], [7.22, 10.76, 3.73], [8.45, 7.99, 2.79], [5.45, 4.22, 7.22], [1.74, 0.08, 0.64]]}}, "density": {"method": "The volume that VASP's r²SCAN gave after the learned potential's quench.", "known_error": "Against 31 measured amorphous metals it was 3% high on average, and its root-mean-square error in a change was 9%.", "g_per_cm3": 9.03}}